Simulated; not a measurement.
{"formula": "CeNiGe2", "space_group": "Cmcm", "property": "electric field gradients and quadrupole couplings", "method": {"name": "r²SCAN", "program": "our DFT code", "known_error": "In our tests on 74 crystals, none a known magnet or with a U, 83 quadrupole couplings lay typically 10% from the measured ones, but small ones can be far off, and in four salts with nearly degenerate d orbitals Fe's Mössbauer splittings were mostly 1.6 to 3 times too large."}, "notes": ["The gradients are for atoms at rest. Vzz is the tensor's principal value of largest size. A coupling is the size of eQVzz/h, for the isotope's tabulated quadrupole moment Q (Stone, IAEA, INDC(NDS)-0833, 2021). A site's number counts its element's sites in the structure's order.", "Spin–orbit coupling is left out, which can move the gradients at and beside Ce. In our tests it moved some heavy elements' by next to nothing, and Bi's in Bi₂Se₃ by over half.", "The gradient at Ni is less sure than the known error says. In our repeats of gradients over 0.3 × 10²¹ V/m² that passed our other checks, our DFT code's and VASP's sizes differed by over a quarter at 17 of 48 sites of Ni and 12 of 44 of Ir, against 4% of all others.", "The gradients are those of the magnetic state, whose order, uneven filling of the orbitals or slight distortion can give a site a gradient or an asymmetry that the structure's symmetry forbids. Where it makes a site's atoms differ, the largest is given. An NQR line leaves out the hyperfine field of that order, which would split it.", "The remaining notes are on the crystal's structure and ground state.", "r²SCAN leaves the 4f electron of trivalent Ce at the Fermi level, which can make an insulator a metal. A partly filled 4f shell has several states in r²SCAN, and a calculation can end in one that is up to 0.1 eV per atom above the lowest.", "r²SCAN can give a metal moments that are too large, or that the real one lacks, and can choose the wrong order."], "caution": "Some of these results are doubtful; see the notes after them.", "structure": {"cell": {"a": 4.269, "b": 16.62, "c": 4.209}, "sites": [["Ce", "4c", 0, 0.1093, 0.25], ["Ni", "4c", 0, 0.3175, 0.25], ["Ge", "4c", 0, 0.4573, 0.25], ["Ge", "4c", 0, 0.7502, 0.25]], "relaxed_in": "r²SCAN", "starting_structure": "a measured one from the Crystallography Open Database"}, "values": {"sites": {"Ce": {"Vzz_1e21_V_per_m2": null}, "Ni": {"Vzz_1e21_V_per_m2": -1.24, "asymmetry": 0.92, "isotope": "61Ni", "quadrupole_coupling_size_MHz": 4.85, "highest_NQR_line_MHz": 2.75}, "Ge1": {"Vzz_1e21_V_per_m2": 8.75, "asymmetry": 0.32, "Vzz_axis": "along c", "isotope": "73Ge", "quadrupole_coupling_size_MHz": 41.5, "highest_NQR_line_MHz": 6.86}, "Ge2": {"Vzz_1e21_V_per_m2": -9.8, "asymmetry": 0.25, "Vzz_axis": "along b", "isotope": "73Ge", "quadrupole_coupling_size_MHz": 46.5, "highest_NQR_line_MHz": 7.7}}}, "ground_state": {"method": "r²SCAN", "program": "our DFT code", "energy_above_hull_meV_per_atom": 0, "magnetic_order": "antiferromagnetic"}, "notes_on_the_results": {"notes": ["In 10²¹ V/m², Vzz comes out as +2.38 (asymmetry 1.00) at Ce. That isn't given as a value, since the f shell may be partly filled, and this calculation can't be relied on for which of its orbitals are filled.", "By Löwdin's projections, Ge1's p orbital along the axis of Vzz holds 0.85 electrons, and the two across it 1.04 each on average; Ge2's p orbital along the axis of Vzz holds 1.12 electrons, and the two across it 0.92 each on average. These counts move charge from anions to cations, so they compare only between sites with like neighbours, and to about 0.03 electron. In our tests an imbalance of under 0.2 electron followed the gradient poorly.", "At Ni, a coarser mesh of k-points may change the gradient by up to a quarter, or by 0.04 × 10²¹ V/m² where it is small.", "Where the asymmetry is near 1, Vzz's sign and axis say little."]}, "run_times": {"this_property": ["Our DFT code, r²SCAN single point with electric field gradients, 2 runs (16 atoms, spin-polarised): 6.0 min (288 k-points) and 15 min (640 k-points) on 16 vCPUs (AMD EPYC).", "Our DFT code, r²SCAN single point (16 atoms, 288 k-points, spin-polarised): 6.0 min on 16 vCPUs (AMD EPYC).", "Together these used 7.1 vCPU-hours."]}}